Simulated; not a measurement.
{"formula": "CsK2Sb2Br9", "space_group": "P-3m1", "property": "spin–orbit splittings at the band edges", "method": {"name": "r²SCAN with spin–orbit coupling", "program": "dft", "known_error": "In our tests on 11 semiconductors with no atom heavier than tellurium, r²SCAN's split-off energies were typically 5% under the measured ones (in Carrier and Wei, arXiv:cond-mat/0403409), while its gaps are usually too narrow, and its spin splittings have had only one test against measurement (Sakano et al., arXiv:1205.3005)."}, "notes": ["The bands, and so the gap, were made self-consistent with spin–orbit coupling, with no atom moved.", "The crystal has an inversion, which with time reversal keeps every level twofold, so no band's spins are split.", "The remaining notes are on the crystal's structure and ground state.", "The gap of a halide in r²SCAN+rVV10 is typically 25 to 35% too narrow, by our tests.", "With spin–orbit coupling a gap in r²SCAN+rVV10 is usually too narrow, so it needn't be nearer the real one than the gap without."], "values": {"r²SCAN_gap_without_the_coupling_eV": 1.94, "r²SCAN_gap_with_the_coupling_eV": 1.79, "valence_top_at": "Γ", "conduction_bottom_at": "A", "valence_spin_splitting_meV": 0, "valence_spin_splitting_coefficient_α_eV_Å": 0, "conduction_spin_splitting_meV": 0, "conduction_spin_splitting_coefficient_α_eV_Å": 0}, "structure": {"cell": {"a": 7.762, "c": 9.549}, "sites": [["Cs", "1a", 0, 0, 0], ["K", "2d", "1/3", "2/3", 0.3452], ["Sb", "2d", "1/3", "2/3", 0.8076], ["Br", "3e", 0.5, 0, 0], ["Br", "6i", 0.1675, 0.8325, 0.655]], "relaxed_in": "r²SCAN+rVV10", "starting_structure": "a calculated one, made by putting other elements into a structure from the Materials Project or the Crystallography Open Database and relaxing it with the learned potential PET-OMat"}, "ground_state": {"method": "r²SCAN+rVV10", "program": "dft", "energy_above_hull_meV_per_atom": 32, "magnetic_order": "none"}, "notes_on_the_results": {"notes": ["Without the coupling, neither edge is a threefold level that lies clear of the other bands, so no split-off energy is given."]}, "run_times": {"this_property": ["r²SCAN single point, 2 runs (14 atoms): 13 s (18 k-points) and 22 s (100 k-points) on 4 vCPUs (Intel Xeon).", "r²SCAN single point with band energies (14 atoms, 18 k-points, bands at 44 k-points): 8 s on 16 vCPUs (Intel Xeon).", "r²SCAN single point with band energies, 2 runs (14 atoms, 18 k-points): 17 s (bands at 12 k-points) and 21 s (bands at 21 k-points) on 4 vCPUs (Intel Xeon).", "r²SCAN+SOC single point with band energies (14 atoms, 18 k-points, with a search for the band edges over many further k-points): 14 s on 16 vCPUs (Intel Xeon).", "Together these used 11 vCPU-minutes."]}}